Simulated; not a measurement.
{"formula": "In4Sn3O12", "space_group": "P1", "property": "Pockels effect", "method": {"name": "r²SCAN perturbation theory for χ⁽²⁾, the Raman tensors, the Born charges and the vibrations at Γ, in a clamped cell at 0 K and at low optical frequency", "program": "The DFT code, with our own scripts for combining those by Veithen, Gonze and Ghosez's formula", "known_error": "In our tests on ten bulk crystals with gaps over 1.5 eV in r²SCAN, a main entry was typically 16% from the measured one and 0.6 to 1.3 times it, but three or four times off against films of AlN and GaN, and other entries were rougher."}, "notes": ["r is in Voigt's notation, with x along a and y in the plane of a and b. Symmetry gives the entries that aren't listed, and all change sign in the inverted crystal.", "Each largest value is over all polarisations of the light and directions of the field. The field's sense, which isn't given, is the one that makes r positive, and its parts' signs follow that.", "A field E changes the refractive index n by −n³rE/2.", "The electrons' and the ions' parts are given for the six largest entries only.", "Where a cation has a lone pair, as Pb, Bi and Sn can, r²SCAN can greatly overstate the polar distortion, as it did in PbTiO₃ and Sn₂P₂S₆.", "The values leave out spin–orbit coupling.", "The remaining notes are on the crystal's structure and ground state.", "The gap of an oxide of Zn, Cd, In or tetravalent Sn in r²SCAN is often half the real one."], "values": {"largest_r_pm_per_V": 1.83, "largest_n3r_pm_per_V": 16.9, "largest_n3r_over_the_permittivity_along_the_field_pm_per_V": 0.94, "of_the_largest_r": {"light_polarised": "at θ = 24° from z and φ = −72° from x", "field": "at θ = 20° from z and φ = −98° from x", "electrons_part_pm_per_V": 0.11, "ions_part_pm_per_V": 1.72, "clamped_permittivity_along_the_field": 18.0, "vibrations_that_give_most": [{"frequency_cm-1": 102, "part_pm_per_V": 0.47, "kinetic_energy": "64% on In, 25% on Sn and 11% on O"}, {"frequency_cm-1": 110, "part_pm_per_V": 0.35, "kinetic_energy": "58% on In, 26% on O and 16% on Sn"}, {"frequency_cm-1": 95, "part_pm_per_V": 0.32, "kinetic_energy": "48% on Sn, 34% on In and 17% on O"}]}, "r_pm_per_V": {"r33": -1.4, "r22": -0.77, "r32": 0.64, "r43": 0.59, "r23": -0.57, "r13": -0.57, "r11": 0.42, "r21": 0.24, "r42": -0.24, "r12": 0.22, "r61": -0.22, "r62": 0.18, "r31": 0.17, "r51": -0.16, "r52": 0.15, "r41": 0.12, "r63": 0.11, "r53": -0.1}, "electrons_parts_pm_per_V": {"r33": -0.11, "r22": -0.28, "r32": 0.03, "r43": 0.03, "r23": 0.03, "r13": -0.04}, "ions_parts_pm_per_V": {"r33": -1.29, "r22": -0.49, "r32": 0.61, "r43": 0.56, "r23": -0.6, "r13": -0.53}, "refractive_indices_for_light_polarised": {"at θ = 29° from z and φ = 165° from x": 2.098, "at θ = 63° from z and φ = −41° from x": 2.103, "at θ = 79° from z and φ = 55° from x": 2.105}}, "structure": {"cell": {"a": 6.184, "b": 6.242, "c": 6.273, "alpha": 99.47, "beta": 99.46, "gamma": 99.46}, "sites": [["In", "1a", 0, 0, 0], ["In", "1a", 0.0924, 0.5525, 0.2547], ["In", "1a", 0.5343, 0.2897, 0.18], ["In", "1a", 0.7058, 0.8153, 0.4666], ["Sn", "1a", 0.2558, 0.0831, 0.5444], ["Sn", "1a", 0.3968, 0.6902, 0.8627], ["Sn", "1a", 0.7922, 0.3746, 0.7243], ["O", "1a", 0.0781, 0.5859, 0.9063], ["O", "1a", 0.2159, 0.2647, 0.294], ["O", "1a", 0.3022, 0.7595, 0.5544], ["O", "1a", 0.3403, 0.0032, 0.9568], ["O", "1a", 0.4521, 0.373, 0.7511], ["O", "1a", 0.478, 0.6252, 0.1739], ["O", "1a", 0.574, 0.105, 0.4609], ["O", "1a", 0.7147, 0.7684, 0.8058], ["O", "1a", 0.8106, 0.2736, 0.0248], ["O", "1a", 0.8144, 0.4975, 0.4479], ["O", "1a", 0.9856, 0.1179, 0.6822], ["O", "1a", 0.9841, 0.8667, 0.2874]], "relaxed_in": "r²SCAN", "starting_structure": "a calculated one from the Materials Project"}, "ground_state": {"method": "r²SCAN", "program": "dft", "energy_above_hull_meV_per_atom": 40, "magnetic_order": "none"}, "notes_on_the_results": {"notes": ["The electrons' response keeps r²SCAN's own gap, which is about 1.8 eV on its k-mesh, though a mesh can miss the band edges. The cell is clamped, as above its acoustic resonances, so the part that a piezoelectric strain adds is left out.", "The product n³r is largest for about the same light and field as r.", "The ratio of n³r to the clamped permittivity along the field is largest for about the same light and field as r."]}, "run_times": {"this_property": ["r²SCAN DFPT Raman tensors and χ⁽²⁾ with their ground state (19 atoms, 4×4×4 k-mesh, 6×6×6 k-mesh for the density and further k-points of its own for the field's response): 16 min on 16 vCPUs (AMD EPYC).", "r²SCAN DFPT Γ-point phonons, permittivity and Born charges with their ground state (19 atoms, 75 k-points, further k-points of its own for the field's response): 5.1 min on 16 vCPUs (AMD EPYC).", "Together these used 5.5 vCPU-hours."]}}